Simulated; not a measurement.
{"formula": "C14H20O6", "space_group": "P-1", "property": "Bader charges", "method": {"name": "r²SCAN+rVV10, with Bader's analysis of the density", "program": "our DFT code", "known_error": "In our tests on over 100 crystals, our DFT code's and VASP's mean charges of an element differed by 0.01 e in the median, and by about 0.3 e at most, in perchlorates, where our DFT code's match a calculation with all the electrons."}, "notes": ["Sites are numbered by element in the order of the structure's list, and are given only where an element's atoms differ by 0.05 e or more.", "A Bader charge is not an oxidation state: in a salt it's usually smaller, and in an alloy it also counts how the atoms share the space.", "Our own script averages the atoms' charges, and gives any maximum of the density on a bond between two like atoms of a non-metal or metalloid to those atoms.", "The remaining notes are on the crystal's structure and ground state.", "In a crystal of molecules, the gap in r²SCAN+rVV10 was typically 35 to 45% narrower than by G₀W₀ in our tests."], "values": {"mean_charges_e": {"C": 0.37, "H": 0.1, "O": -1.2}, "charges_of_unlike_sites_e": {"C1": -0.01, "C2": 0.03, "C3": 0.03, "C4": 0.59, "C5": 1.54, "C6": 0.44, "C7": -0.02, "H1": 0.02, "H2": 0.05, "H3": 0.01, "H4": 0.05, "H5": 0.09, "H6": 0.05, "H7": 0.03, "H8": 0.65, "H9": 0.03, "H10": 0.01, "O1": -1.14, "O2": -1.25, "O3": -1.21}, "mean_basin_volumes_Å3": {"C": 8.4, "H": 6.5, "O": 15.7}}, "structure": {"cell": {"a": 6.396, "b": 8.243, "c": 7.877, "alpha": 103.27, "beta": 107.91, "gamma": 107.79}, "sites": [["C", "2i", 0.0077, 0.2084, 0.3699], ["C", "2i", 0.1111, 0.4048, 0.8942], ["C", "2i", 0.1025, 0.6956, 0.0728], ["C", "2i", 0.2028, 0.6064, 0.9764], ["C", "2i", 0.2115, 0.8924, 0.1503], ["C", "2i", 0.2071, 0.1646, 0.3356], ["C", "2i", 0.4295, 0.2287, 0.5176], ["H", "2i", 0.0348, 0.8468, 0.5255], ["H", "2i", 0.0695, 0.3673, 0.741], ["H", "2i", 0.0645, 0.3562, 0.4252], ["H", "2i", 0.1549, 0.8499, 0.761], ["H", "2i", 0.2607, 0.3663, 0.9511], ["H", "2i", 0.2533, 0.2183, 0.2312], ["H", "2i", 0.3838, 0.1671, 0.6174], ["H", "2i", 0.4403, 0.8236, 1.0001], ["H", "2i", 0.4305, 0.806, 0.5116], ["H", "2i", 0.5006, 0.3768, 0.5863], ["O", "2i", 0.1058, 0.9654, 0.2498], ["O", "2i", 0.3864, 0.9872, 0.1292], ["O", "2i", 0.393, 0.6899, 0.9451]], "relaxed_in": "r²SCAN+rVV10", "starting_structure": "a measured one from the Crystallography Open Database"}, "ground_state": {"method": "r²SCAN+rVV10", "program": "our DFT code", "energy_above_hull_meV_per_atom": 150, "magnetic_order": "none"}, "notes_on_the_results": {"notes": ["The basins leave out 3% of the cell, where the density is under 0.001 electrons per bohr³.", "The remaining notes are on the crystal's structure and ground state.", "Its volume ends 7% smaller and its cell's c ends 6% shorter than in the measured structure from which it began. The calculation leaves out thermal and zero-point expansion."]}, "run_times": {"this_property": ["Our DFT code, r²SCAN+rVV10 single point with Bader charges (40 atoms, 120 k-points): 31 s on 16 vCPUs (Intel Xeon)."]}}